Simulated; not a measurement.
{"formula": "ZnTe", "space_group": "F-43m", "property": "a dopant's or impurity's charge states, levels and formation energy", "of": {"defect": "interstitial Mo"}, "series": ["Guests between the atoms in ZnTe (F-43m)", "Mo between the atoms in different crystals"], "results": {"r²SCAN+rVV10": {"method": {"name": "r²SCAN+rVV10 supercell at one k-point, searched from several starting structures in PBEsol, with more supplied afterwards, corrected for its size, and set against HSE06's band edges, with the energies of the states that are stable or nearly so from a larger supercell of 128 atoms", "program": "VASP 6.6.1 for the supercells and the alignment of the band edges, and our DFT code for the host's permittivities, gap in HSE06 and competing phases, with our own scripts for the search, the relaxations and the size correction", "known_error": "As it's run here, against 10 measured levels of interstitials (all in Si or Ge), this method was 0.08 eV off on average, or 7% of the gap (18% at worst), where guessing mid-gap is 27% off. Any that it didn't find in the gap (2) count as at its edge. That passed our mark. As it's run here, against 33 measured levels of 4d and 5d metals on a site (21 in Si or Ge), this method was 0.18 eV off on average, or 14% of the gap (35% at worst), and mostly too high, where guessing mid-gap is 26% off. Any that it didn't find in the gap (5) count as at its edge. That passed our mark. The tests of the method as it's run here weren't blind: the calculation, and our rules for which values count, were refined after results on those cases had been seen, though nothing was fitted to them. Formation energies were checked only for 8 interstitial 3d metals in Si, and were 0.43 eV (16%) from measured ones on average, and mostly too low.", "formation_energies": "They are VASP's, all lowered by 0.07 eV, which is our DFT code's difference from it on single points at a charge of +1, each with its own elements. That is because VASP's PAW files here are lighter."}, "values": {"host_band_gap_in_HSE06_eV": 2.32, "stable_charges": [3, 2, 1, 0, -1], "further_charges_may_be_stable": true, "transition_levels": [{"charges": "+3/+2", "above_valence_band_eV": 0.17, "below_conduction_band_eV": 2.15}, {"charges": "+2/+1", "above_valence_band_eV": 0.71, "below_conduction_band_eV": 1.61}, {"charges": "+1/0", "above_valence_band_eV": 1.31, "below_conduction_band_eV": 1.02}, {"charges": "0/-1", "above_valence_band_eV": 2.24, "below_conduction_band_eV": 0.09}], "formation_energy_with_fermi_level_at_valence_band_top_eV": {"+3": 1.9, "+2": 2.07, "+1": 2.78, "0": 4.09, "-1": 6.33, "-2": 8.91, "-3": 11.71}, "formation_energy_with_fermi_level_in_mid_gap_eV": 3.95, "growth_for_these_energies": {"favours_the_defect": "most", "chemical_potentials_from_elements_at_0_K_eV": {"Mo": 0.0}, "in_equilibrium_with": ["elemental Mo"]}, "unpaired_electrons": {"+3": 3, "+2": null, "+1": 1, "0": 0, "-1": 3}, "capture_of_a_carrier": {"charge_before": 0, "captures": "hole", "zero_phonon_line_eV": 1.31, "relaxation_energy_eV": 0.2, "mean_phonon_energy_meV": 17, "huang_rhys_factor": 11.5, "classical_barrier_to_nonradiative_capture_eV": 1.53, "emission_peak_if_radiative_eV": 1.11, "emission_width_at_300_K_eV": 0.24}}, "bader_charges": {"method": "Bader's partition of r²SCAN+rVV10's density in our DFT code, on VASP's structures and spins, in units of e. They are usually much smaller than formal charges.", "by_the_cell's_charge": {"+3": {"guest": 0.91, "nearest_neighbours": [{"element": "Zn", "count": 4, "mean_charge": 0.57, "in_the_perfect_crystal": 0.6}, {"element": "Te", "count": 6, "mean_charge": -0.56, "in_the_perfect_crystal": -0.6}]}, "+2": {"guest": 0.72, "nearest_neighbours": [{"element": "Zn", "count": 4, "mean_charge": 0.56, "in_the_perfect_crystal": 0.6}, {"element": "Te", "count": 6, "mean_charge": -0.58, "in_the_perfect_crystal": -0.6}]}, "+1": {"guest": 0.53, "nearest_neighbours": [{"element": "Zn", "count": 4, "mean_charge": 0.54, "in_the_perfect_crystal": 0.6}, {"element": "Te", "count": 6, "mean_charge": -0.6, "in_the_perfect_crystal": -0.6}]}, "0": {"guest": 0.35, "nearest_neighbours": [{"element": "Zn", "count": 4, "mean_charge": 0.52, "in_the_perfect_crystal": 0.6}, {"element": "Te", "count": 6, "mean_charge": -0.62, "in_the_perfect_crystal": -0.6}]}, "−1": {"guest": 0.58, "nearest_neighbours": [{"element": "Zn", "count": 2, "mean_charge": 0.22, "in_the_perfect_crystal": 0.6}, {"element": "Te", "count": 4, "mean_charge": -0.61, "in_the_perfect_crystal": -0.6}]}}}, "second_code": {"method": "Our DFT code repeated the stable states in r²SCAN+rVV10 as single points on VASP's structures and spins, with its own PAW files and its own energies of the elements. It then searched each for a lower electronic state, with the spin free and the atoms held. The structures, the band edges, any change in a larger supercell and any hydrogen-like estimate are taken from the first calculation, so those aren't checked.", "levels_above_valence_band": {"(+3/+2)": {"VASP_eV": 0.17, "dft_eV": 0.18, "difference_as_percent_of_the_gap": 0.4}, "(+2/+1)": {"VASP_eV": 0.71, "dft_eV": 0.73, "difference_as_percent_of_the_gap": 0.9}, "(+1/0)": {"VASP_eV": 1.31, "dft_eV": 1.33, "difference_as_percent_of_the_gap": 1.0}, "(0/−1)": {"VASP_eV": 2.24, "dft_eV": 2.24, "difference_as_percent_of_the_gap": 0.1}}, "formation_energy_from_the_elements_in_mid_gap": {"VASP_eV": 4.01, "dft_eV": 3.95, "difference_as_percent": -1.7}, "search_by_charge": {"+3": "It found no state more than 0.05 eV lower.", "+2": "It found no state more than 0.05 eV lower.", "+1": "It found no state more than 0.05 eV lower.", "0": "It found no state more than 0.05 eV lower.", "−1": "It found no state more than 0.05 eV lower."}}, "g0w0": {"method": "Our DFT code ran G₀W₀ from r²SCAN, without spin–orbit coupling, on the host's own cell, with a k-mesh of 4×4×4, and on the defect's closed shells, with the supercell's 54 sites and one k-point. A closed shell's quasiparticle gives the level with the atoms held, and our own code corrects that for the cell's size, taking its charge as a point. VASP's energy of the relaxation that follows is added where an electron leaves, and subtracted where one arrives. A level that takes several electrons at once is the mean of its steps. These levels weren't converged in the cell's size or checked against measurements, and a d or f level can depend strongly on the functional from which G₀W₀ starts.", "host's_gap_eV": 2.53, "levels": {"(+1/0)": {"r²SCAN+rVV10's_level_as_percent_of_HSE06's_gap": 56, "G₀W₀'s_level_above_its_valence_band_eV": 1.48, "as_percent_of_its_gap": 58, "steps": [{"from_charge": 0, "to_charge": 1, "G₀W₀'s_level_with_the_atoms_held_eV": 1.29, "r²SCAN+rVV10's_relaxation_energy_eV": 0.2, "change_in_a_larger_supercell_eV": -0.01}]}}}}, "HSE06": {"method": {"name": "HSE06 supercell at one k-point, with the atoms relaxed from where r²SCAN+rVV10 left them after a search in PBEsol, and also from where the other hybrid did, and from the structures that were supplied afterwards, and corrected for its size, with r²SCAN+rVV10's changes of energy in a larger supercell of 128 atoms", "program": "Our DFT code, after the semilocal runs in VASP 6.6.1, with our own scripts for the search, the relaxations and the size correction", "known_error": "As it's run here, against 9 measured levels of interstitials (all in Si or Ge), this method was 0.13 eV off on average, or 12% of the gap (28% at worst), where guessing mid-gap is 26% off. Any that it didn't find in the gap (2) count as at its edge. That missed our pass mark, since it lacked over a fifth of the levels. It gave no value for 1 more. As it's run here, against 33 measured levels of 4d and 5d metals on a site (21 in Si or Ge), this method was 0.12 eV off on average, or 10% of the gap (32% at worst), and mostly too high, where guessing mid-gap is 26% off. Any that it didn't find in the gap (6) count as at its edge. That passed our mark. The tests of the method as it's run here weren't blind: the calculation, and our rules for which values count, were refined after results on those cases had been seen, though nothing was fitted to them."}, "values": {"host_band_gap_eV": 2.32, "stable_charges": [3, 2, 1, 0], "transition_levels": [{"charges": "+3/+2", "above_valence_band_eV": 0.11, "below_conduction_band_eV": 2.22}, {"charges": "+2/+1", "above_valence_band_eV": 0.75, "below_conduction_band_eV": 1.58}, {"charges": "+1/0", "above_valence_band_eV": 1.39, "below_conduction_band_eV": 0.93}], "capture_of_a_carrier": {"charge_before": 0, "captures": "hole", "zero_phonon_line_eV": 1.39, "relaxation_energy_eV": 0.22, "mean_phonon_energy_meV": 20, "huang_rhys_factor": 11.1, "classical_barrier_to_nonradiative_capture_eV": 1.56, "emission_peak_if_radiative_eV": 1.17, "emission_width_at_300_K_eV": 0.26}}}, "DD-RSH-CAM": {"method": {"name": "DD-RSH-CAM supercell at one k-point, with the atoms relaxed from where r²SCAN+rVV10 left them after a search in PBEsol, and from the structures that were supplied afterwards, and corrected for its size, with r²SCAN+rVV10's changes of energy in a larger supercell of 128 atoms", "program": "Our DFT code, after the semilocal runs in VASP 6.6.1, with our own scripts for the search, the relaxations and the size correction", "known_error": "As it's run here, against 9 measured levels of interstitials (all in Si or Ge), this method was 0.23 eV off on average, or 20% of the gap (54% at worst), and mostly too high, where guessing mid-gap is 26% off. Any that it didn't find in the gap (2) count as at its edge. That missed our pass mark, since it lacked over a fifth of the levels. It gave no value for 1 more. As it's run here, against 31 measured levels of 4d and 5d metals on a site (21 in Si or Ge), this method was 0.17 eV off on average, or 13% of the gap (32% at worst), and mostly too high, where guessing mid-gap is 25% off. Any that it didn't find in the gap (6) count as at its edge. That passed our mark. It gave no value for 2 more. The tests of the method as it's run here weren't blind: the calculation, and our rules for which values count, were refined after results on those cases had been seen, though nothing was fitted to them."}, "values": {"host_band_gap_eV": 2.81, "stable_charges": [3, 2, 1, 0, -1], "transition_levels": [{"charges": "+3/+2", "above_valence_band_eV": 0.21, "below_conduction_band_eV": 2.59}, {"charges": "+2/+1", "above_valence_band_eV": 1.04, "below_conduction_band_eV": 1.77}, {"charges": "+1/0", "above_valence_band_eV": 1.71, "below_conduction_band_eV": 1.1}, {"charges": "0/-1", "above_valence_band_eV": 2.55, "below_conduction_band_eV": 0.26}], "capture_of_a_carrier": {"charge_before": 2, "captures": "electron", "zero_phonon_line_eV": 1.77, "relaxation_energy_eV": 0.3, "mean_phonon_energy_meV": 16, "huang_rhys_factor": 18.6, "classical_barrier_to_nonradiative_capture_eV": 1.77, "emission_peak_if_radiative_eV": 1.47, "emission_width_at_300_K_eV": 0.3}}}}, "agreement": "The functionals r²SCAN+rVV10, HSE06 and DD-RSH-CAM agree that this defect can turn positive (a donor level), but not on whether it can also turn negative (an acceptor level): in r²SCAN+rVV10 and DD-RSH-CAM it is stable at a charge of +3, +2, +1, 0 and −1; in HSE06 at +3, +2, +1 and 0. A level counts here however deep it is, and needn't dope the crystal. Further charges may be stable in r²SCAN+rVV10. Of the levels that can be compared, (+2/+1) differs most: r²SCAN+rVV10, HSE06 and DD-RSH-CAM put it 31%, 32% and 37% of the way up their gaps, and differ by 6% of the gap. These results aren't independent: they share the structures that were supplied, the hybrids otherwise start from r²SCAN+rVV10's structures and spins, or from each other's, and try no other charge, and r²SCAN+rVV10 takes HSE06's band edges. At a charge of +2 their spins differ, with a net moment of 2 μB in r²SCAN+rVV10, 2 μB in HSE06 and 4 μB in DD-RSH-CAM. At a charge of +1 their spins differ, with a net moment of 1 μB in r²SCAN+rVV10, 1 μB in HSE06 and 5 μB in DD-RSH-CAM.", "formation_energy_from_the_elements_in_mid_gap": {"about": "The guest comes from its element at 0 K, and any atom that it replaces returns to its own, so no compound limits their chemical potentials. The Fermi level is in the middle of HSE06's gap, and each method has its own lowest charge there. The elements have r²SCAN's structures and magnetic orders in each method, but for weak moments and moves worth under 0.05 eV, and any change that r²SCAN found in a larger supercell is added in each. Unless it's noted otherwise, the r²SCAN and rev-vdW-DF2 values are VASP's, shifted by our DFT code's difference from it on single points in r²SCAN. The HSE06 value comes from the same code and supercells as its levels, with no dispersion forces. The rev-vdW-DF2 value comes from single points in VASP on r²SCAN's structures and spins, at each charge within 0.5 eV of the lowest in r²SCAN. HSE06's and rev-vdW-DF2's formation energies haven't been checked against measurements. HSE06's value rests on elemental Mo, and a hybrid is poorly suited to a metal with partly filled d bands.", "r²SCAN+rVV10": {"program": "VASP, shifted towards our DFT code", "charge": 1, "energy_eV": 3.94}, "HSE06": {"program": "our DFT code", "charge": 1, "energy_eV": 3.85, "by_charge_with_fermi_level_at_valence_band_top_eV": {"+3": 1.83, "+2": 1.94, "+1": 2.69, "0": 4.08}}, "rev-vdW-DF2": {"program": "VASP, shifted towards our DFT code", "charge": 1, "energy_eV": 4.09}, "agreement": {"on_the_sign": "they agree", "spread_eV": 0.24, "spread_as_percent_of_the_mean_size": 6}}, "explaining_quantities": {"about": "These are for the first supercell, and the charges that came out stable, except those whose energy is only an estimate. Each functional relaxes from the last one's structure, and stops once it's predicted to gain under 8 meV more (16 in r²SCAN, after its first step), so distances may be a few hundredths of an Å off its own minimum, or still the last one's. One k-point can split bonds that should be equal, by as much as 6% for a soft centre in a narrow gap, and so a splitting of that size doesn't show a real distortion. A guest's move off its site may be false too. Orbitals are Kohn–Sham ones at the supercell's one k-point, which misses the band edges, and count from that functional's own valence-band top with no correction for the cell's charge, so they aren't transition levels. The nearest atoms needn't all be bonded.", "host_band_edges_on_r²SCAN+rVV10's_structure_with_the_mean_potentials_aligned": {"r²SCAN+rVV10": {"valence_band_top_eV": 0.0, "conduction_band_bottom_eV": 1.84}, "HSE06": {"valence_band_top_eV": -0.28, "conduction_band_bottom_eV": 2.05}}, "host_static_permittivity_in_r²SCAN_principal_values": [10.3, 10.3, 10.3], "r²SCAN+rVV10": {"moments_and_shares": "within VASP's atomic spheres", "by_charge": {"+3": {"nearest_atoms_Å": {"Zn": [2.84, 2.85, 2.86, 2.86], "Te": [2.99, 3.0, 3.0, 3.0, 3.0, 3.01]}, "largest_move_of_a_host_atom_Å": 0.22, "the_cell's_moment_μB": 3, "moment_on_the_guest_μB": 2.45, "highest_filled_orbital": {"eV": -0.21, "percent_on_the_guest": 1}, "lowest_empty_orbital": {"eV": 0.75, "percent_on_the_guest": 61}}, "+2": {"is_settled": false, "nearest_atoms_Å": {"Zn": [2.7, 2.79, 2.86, 2.87], "Te": [2.98, 2.99, 3.0, 3.02, 3.03, 3.09]}, "largest_move_of_a_host_atom_Å": 0.23, "the_cell's_moment_μB": 2, "moment_on_the_guest_μB": 1.62, "highest_filled_orbital": {"eV": 0.36, "percent_on_the_guest": 70}, "lowest_empty_orbital": {"eV": 1.02, "percent_on_the_guest": 71}}, "+1": {"nearest_atoms_Å": {"Zn": [2.66, 2.67, 2.84, 2.85], "Te": [2.98, 3.04, 3.05, 3.05, 3.05, 3.07]}, "largest_move_of_a_host_atom_Å": 0.21, "the_cell's_moment_μB": 1, "moment_on_the_guest_μB": 0.82, "highest_filled_orbital": {"eV": 0.69, "percent_on_the_guest": 69}, "lowest_empty_orbital": {"eV": 1.43, "percent_on_the_guest": 72}}, "0": {"nearest_atoms_Å": {"Zn": [2.66, 2.67, 2.7, 2.72], "Te": [3.06, 3.06, 3.06, 3.07, 3.07, 3.08]}, "largest_move_of_a_host_atom_Å": 0.07, "the_cell's_moment_μB": 0, "highest_filled_orbital": {"eV": 0.99, "percent_on_the_guest": 70}, "lowest_empty_orbital": {"eV": 2.34, "percent_on_the_guest": 51}}, "-1": {"no_atom_moved_in_this_functional": true, "nearest_atoms_Å": {"Zn": [2.54, 2.58], "Te": [2.74, 2.74, 2.79, 2.86]}, "largest_move_of_a_host_atom_Å": 2.73, "the_cell's_moment_μB": 3, "moment_on_the_guest_μB": 2.43, "highest_filled_orbital": {"eV": 1.02, "percent_on_the_guest": 61}, "lowest_empty_orbital": {"eV": 2.09, "percent_on_the_guest": 24}}}}, "HSE06": {"moments_and_shares": "Hirshfeld's and Voronoi's, in our DFT code", "by_charge": {"+3": {"nearest_atoms_Å": {"Zn": [2.87, 2.87, 2.88, 2.88], "Te": [2.96, 2.97, 2.97, 2.97, 2.97, 2.98]}, "largest_move_of_a_host_atom_Å": 0.25, "the_cell's_moment_μB": 3, "moment_on_the_guest_μB": 2.51, "highest_filled_orbital": {"eV": -0.25, "percent_on_the_guest": 1}, "lowest_empty_orbital": {"eV": 1.28, "percent_on_the_guest": 44}}, "+2": {"nearest_atoms_Å": {"Zn": [2.72, 2.82, 2.88, 2.89], "Te": [2.96, 2.97, 2.97, 2.99, 2.99, 3.05]}, "largest_move_of_a_host_atom_Å": 0.25, "the_cell's_moment_μB": 2, "moment_on_the_guest_μB": 1.65, "highest_filled_orbital": {"eV": 0.18, "percent_on_the_guest": 55}, "lowest_empty_orbital": {"eV": 1.7, "percent_on_the_guest": 54}}, "+1": {"nearest_atoms_Å": {"Zn": [2.68, 2.68, 2.86, 2.87], "Te": [2.94, 3.0, 3.01, 3.01, 3.01, 3.03]}, "largest_move_of_a_host_atom_Å": 0.22, "the_cell's_moment_μB": 1, "moment_on_the_guest_μB": 0.82, "highest_filled_orbital": {"eV": 0.61, "percent_on_the_guest": 55}, "lowest_empty_orbital": {"eV": 2.12, "percent_on_the_guest": 51}}, "0": {"nearest_atoms_Å": {"Zn": [2.67, 2.68, 2.71, 2.72], "Te": [3.03, 3.03, 3.03, 3.04, 3.04, 3.04]}, "largest_move_of_a_host_atom_Å": 0.08, "the_cell's_moment_μB": 0, "highest_filled_orbital": {"eV": 0.97, "percent_on_the_guest": 55}, "lowest_empty_orbital": {"eV": 2.96, "percent_on_the_guest": 17}}}}, "DD-RSH-CAM": {"moments_and_shares": "Hirshfeld's and Voronoi's, in our DFT code", "by_charge": {"+3": {"nearest_atoms_Å": {"Zn": [2.9, 2.9, 2.91, 2.91], "Te": [2.95, 2.95, 2.95, 2.95, 2.95, 2.96]}, "largest_move_of_a_host_atom_Å": 0.27, "the_cell's_moment_μB": 3, "moment_on_the_guest_μB": 2.6, "highest_filled_orbital": {"eV": -0.26, "percent_on_the_guest": 1}, "lowest_empty_orbital": {"eV": 1.62, "percent_on_the_guest": 44}}, "+2": {"nearest_atoms_Å": {"Zn": [2.85, 2.85, 2.86, 2.87], "Te": [2.92, 2.92, 2.93, 2.93, 3.18, 3.26]}, "largest_move_of_a_host_atom_Å": 0.28, "the_cell's_moment_μB": 4, "moment_on_the_guest_μB": 3.19, "highest_filled_orbital": {"eV": 0.14, "percent_on_the_guest": 35}, "lowest_empty_orbital": {"eV": 2.11, "percent_on_the_guest": 45}}, "+1": {"nearest_atoms_Å": {"Zn": [2.79, 2.8, 2.81, 2.82], "Te": [3.04, 3.04, 3.05, 3.05, 3.07, 3.1]}, "largest_move_of_a_host_atom_Å": 0.19, "the_cell's_moment_μB": 5, "moment_on_the_guest_μB": 3.74, "highest_filled_orbital": {"eV": 0.84, "percent_on_the_guest": 43}, "lowest_empty_orbital": {"eV": 2.87, "percent_on_the_guest": 33}}, "0": {"nearest_atoms_Å": {"Zn": [2.68, 2.69, 2.73, 2.73], "Te": [3.02, 3.02, 3.02, 3.03, 3.03, 3.03]}, "largest_move_of_a_host_atom_Å": 0.09, "the_cell's_moment_μB": 0, "highest_filled_orbital": {"eV": 0.99, "percent_on_the_guest": 56}, "lowest_empty_orbital": {"eV": 3.41, "percent_on_the_guest": 13}}, "-1": {"nearest_atoms_Å": {"Zn": [2.56, 2.6], "Te": [2.74, 2.74, 2.76, 2.83]}, "largest_move_of_a_host_atom_Å": 2.73, "the_cell's_moment_μB": 3, "moment_on_the_guest_μB": 2.7, "highest_filled_orbital": {"eV": 1.3, "percent_on_the_guest": 20}, "lowest_empty_orbital": {"eV": 3.0, "percent_on_the_guest": 12}}}}}, "structure": {"host": {"relaxed_in": "r²SCAN+rVV10", "relaxed_by": "our DFT code", "cell": {"a": 6.081}, "sites": [["Zn", "4a", 0, 0, 0], ["Te", "4c", 0.25, 0.25, 0.25]], "starting_structure": "a measured one from the Crystallography Open Database"}, "defect_in_r²SCAN+rVV10": {"supercell_vectors_Å": [[9.122, 0.0, -9.122], [0.0, 9.122, -9.122], [9.122, 9.122, 0.0]], "the_16_nearest_atoms_from_the_guest_by_charge_Å": {"+3": [["Zn", 1.66, -1.62, -1.65], ["Zn", -1.65, -1.62, 1.66], ["Zn", -1.64, 1.68, -1.63], ["Zn", 1.64, 1.67, 1.64], ["Te", 0.0, -2.99, 0.0], ["Te", 0.01, 0.01, -3.0], ["Te", -3.0, 0.01, 0.01], ["Te", 3.0, 0.01, 0.0], ["Te", -0.01, 0.0, 3.0], ["Te", 0.0, 3.01, 0.0], ["Zn", -1.57, -4.56, -1.56], ["Zn", -1.56, -1.54, -4.58], ["Zn", 1.58, -4.56, 1.58], ["Zn", -4.58, -1.54, -1.56], ["Zn", 4.59, -1.54, 1.57], ["Zn", 1.57, -1.55, 4.59]], "+2, not settled": [["Zn", 1.54, 1.6, 1.53], ["Zn", -1.59, 1.66, -1.58], ["Zn", 1.67, -1.64, -1.65], ["Zn", -1.66, -1.64, 1.67], ["Te", -0.01, -2.98, -0.01], ["Te", 0.01, -0.03, -2.99], ["Te", -3.0, -0.03, 0.01], ["Te", -0.04, -0.05, 3.02], ["Te", 3.03, -0.05, -0.04], ["Te", -0.02, 3.09, -0.02], ["Zn", 1.54, -4.56, 1.54], ["Zn", -1.55, -4.55, -1.55], ["Zn", -1.56, -1.55, -4.57], ["Zn", -4.57, -1.55, -1.56], ["Zn", 1.55, -1.56, 4.57], ["Zn", 1.54, 1.56, -4.58]], "+1": [["Zn", 1.54, 1.53, 1.54], ["Zn", -1.54, 1.54, -1.54], ["Zn", -1.65, -1.61, 1.66], ["Zn", 1.66, -1.62, -1.65], ["Te", 0.0, -2.98, 0.0], ["Te", 0.05, -0.06, -3.04], ["Te", 3.05, -0.06, -0.04], ["Te", -3.05, -0.06, 0.04], ["Te", -0.05, -0.06, 3.05], ["Te", 0.0, 3.07, 0.0], ["Zn", -1.53, -4.55, -1.53], ["Zn", 1.53, -4.56, 1.53], ["Zn", -1.54, -1.56, -4.56], ["Zn", -4.56, -1.56, -1.53], ["Zn", 1.56, 1.52, -4.57], ["Zn", -4.57, 1.52, 1.56]], "0": [["Zn", 1.53, 1.54, 1.53], ["Zn", -1.53, 1.54, -1.55], ["Zn", -1.56, -1.56, 1.56], ["Zn", 1.56, -1.58, -1.56], ["Te", 0.0, 3.06, 0.0], ["Te", 3.06, -0.02, -0.02], ["Te", -3.06, -0.01, 0.01], ["Te", -0.01, -0.01, 3.07], ["Te", 0.02, -0.02, -3.07], ["Te", 0.0, -3.08, 0.0], ["Zn", -4.55, -1.54, -1.53], ["Zn", 4.55, -1.54, 1.52], ["Zn", -1.53, 4.55, 1.53], ["Zn", 1.53, 4.55, -1.54], ["Zn", 4.56, 1.52, -1.54], ["Zn", -4.56, 1.52, 1.54]], "-1": [["Zn", -1.57, -1.58, -1.24], ["Zn", 0.99, 1.75, -1.61], ["Te", 1.75, -1.71, -1.23], ["Te", -1.81, 1.62, -1.27], ["Te", 1.53, 1.38, 1.87], ["Te", -1.36, -1.58, 1.95], ["Zn", -3.18, -0.01, -2.73], ["Zn", 0.19, -3.19, -2.71], ["Zn", 3.28, -0.2, -2.76], ["Zn", 3.09, 2.96, 0.45], ["Zn", -3.14, 2.95, 0.45], ["Zn", -2.96, -3.15, 0.59], ["Zn", 0.04, 2.87, 3.41], ["Zn", 3.11, -3.18, 0.4], ["Zn", 3.01, -0.12, 3.37], ["Zn", -2.93, -0.13, 3.45]]}}}, "notes": {"on all the methods": ["Charges from +4 to −4 were calculated, in a supercell of 54 atoms whose images lie 12.9 Å apart. There, at one mean-value k-point, away from Γ, VASP relaxed 118 defect structures with PBEsol, and then, with r²SCAN+rVV10, the best at each charge that the defect held. A relaxation stops, often at its first step in the second functional, once it is predicted to gain under 4 meV more in the first or 8 meV in the second (16 after its first step), and that gain is counted. One that runs out of steps may have up to 50 meV left. The size correction (after Kumagai and Oba) uses a static permittivity of 10.3. Of the structures in PBEsol, 64 began from random places, at charges of +3, +2, +1, 0, −1 and −2. Where PBEsol left other forms near the best there, the lowest few were relaxed in r²SCAN+rVV10 too. Last, ten in PBEsol began from the best structure of a nearby charge. That stage found no clearly lower state that is counted. After all that, two more structures were supplied, since other runs of ours suggested a lower state or a further stable charge. At −1 and −2 there were two that we had reached by relaxations, at this charge or others, from a structure that our searches by DFT had found for another guest in this crystal. Each was relaxed in r²SCAN+rVV10 in the first supercell and, if it was sound there, in the larger one, which decides. That lowered r²SCAN+rVV10's own state by 0.40 eV at −1 and 0.13 eV at −2. Each form that we had reached so was also tried in PBEsol at any nearby charge where it seemed promising, and only the best were supplied.", "But for what was supplied, only its likeliest places and some random ones were calculated, so a lower one may have been missed.", "A guest that takes a host atom's site, and leaves that atom between the others, can count as this defect too, but the search often misses such forms. The values aren't compared with those of the two as separate defects, which may cost less.", "Only the nearest neighbours are listed, so longer bonds may be left out.", "Every value leaves out spin–orbit coupling, which in r²SCAN+rVV10 narrows the host's gap by 0.27 eV (15%).", "The host was relaxed with its symmetry kept. On a coarser k-mesh that both codes took, VASP's gap with the supercell's PAW files differs from our DFT code's in HSE06 by −0.140 eV (−6.0%), and in DD-RSH-CAM by −0.109 eV (−3.9%). The conduction-band bottom is set by our DFT code's gap, so depths below it from VASP's cells would change by as much against VASP's own.", "DD-RSH-CAM's share of exact exchange comes from the electronic permittivity in r²SCAN, and wasn't made self-consistent. Fitted to the screening in the random-phase approximation on r²SCAN's bands, its inverse range is 1.19 Å⁻¹.", "The search can still miss a lower structure. In 91 settled defects of a random sample, twelve further random starting structures at each charge that they held lowered the least energy at some Fermi level by over 0.1 eV in 11, in r²SCAN's first supercell. The median of those falls was 0.4 eV (17% of the gap), and the largest 1.9 eV. Counting unstable charges too, 27 of 424 states fell by over 0.1 eV. This record's values include no such further random structures.", "To scale any error here, 0.1 eV is 4.3% of this crystal's gap in HSE06. The tests and other runs of ours that the methods' notes cite mostly used earlier builds of the programs."], "on r²SCAN+rVV10": ["Aligned by the mean electrostatic potential, HSE06's valence-band top lies 0.28 eV below r²SCAN+rVV10's, and its conduction-band bottom 0.21 eV above r²SCAN+rVV10's, whose gap is 1.84 eV with the supercell's settings. Unless it is said below, a deep level stays put while those edges move, so its depth changes by that edge's shift.", "With r²SCAN+rVV10, VASP also relaxed the states that are stable or nearly so in a larger supercell, of 128 atoms whose images lie 17.2 Å apart, and corrected them likewise. That changed their energies by −0.07 eV at +3, −0.01 eV at +2, +0.02 eV at +1, 0.00 eV at 0, +0.02 eV at −1 and 0.00 eV at −2. The results include those changes, while the structures and the relaxation that follows a capture are the first cell's. Any other charge takes the change of the nearest one that was repeated. Counting from the valence-band top, the first cell alone gave (+3/+2) at 0.11 eV; (+2/+1) at 0.69 eV; (+1/0) at 1.32 eV; (0/−1) at 2.22 eV.", "At a charge of +3, with three unpaired electrons and 93% of the atoms' spin on one Mo, it has 4 Zn at 2.85 Å and 6 Te at 2.99 to 3.01 Å. At a charge of +2, with two unpaired electrons and 90% of the atoms' spin on one Mo, it has 4 Zn at 2.70 to 2.87 Å and 6 Te at 2.98 to 3.09 Å. At a charge of +1, with one unpaired electron and 87% of the atoms' spin on one Mo, it has 4 Zn at 2.66 to 2.85 Å and 6 Te at 2.98 to 3.07 Å. At a charge of 0, it has 4 Zn at 2.66 to 2.72 Å and 6 Te at 3.06 Å. At a charge of −1, with three unpaired electrons and 89% of the atoms' spin on one Mo, it has 2 Zn at 2.54 to 2.58 Å and 4 Te at 2.74 to 2.86 Å, and one Zn atom has moved 2.7 Å away from it.", "At a charge of 0 the defect can capture a hole from the valence-band top, which frees 1.31 eV. The atoms then move, by 2.9 amu^½ Å in mass-weighted distance, and give 0.20 eV to phonons, so the emission peaks at 1.11 eV. Of that relaxation, 0.07 eV is the correction for the cell's size, mostly for the ions' polarisation beyond it. The motion and its forces are only those within the cell. By the forces that set off that motion, the phonons' mean energy is 17 meV, and so the Huang–Rhys factor is 12. That makes the band 0.14 eV wide at half its height in the cold, and 0.24 eV at 300 K. The two states' parabolas cross 1.5 eV up, which is the classical barrier to capture without light. Any error in HSE06's gap passes into these energies. Stiff modes rule the phonons' mean energy, so the Huang–Rhys factor is a lower bound. This isn't the light of a transition within Mo's own d or f shells, which wasn't calculated. In our tests of an earlier version of this method in GaN, emission peaks were 0.15 to 0.9 eV too low, or 4 to 26% of its gap.", "At a charge of −4 at least one starting structure didn't settle, or moved atoms too far out for this cell, and is left out. Where Mo has a partly filled d or f shell, its levels are less sure, since r²SCAN misplaces such a shell. The spin isn't settled, since in the first supercell, with four unpaired electrons the charge of +2 lies only about 0.07 eV higher than with two. At a charge of +4 a state with four unpaired electrons lay lowest in PBEsol, but had some of its charge in a band. So the one that was kept, with two unpaired electrons, may be an excited state, and that charge more stable than it seems. That near the valence-band top, and at so high a charge, (+3/+2) may not lie in the gap at all, given the error of the correction for the cell's size.", "With the Fermi level at the valence-band top, the formation energy is 15.38 eV at a charge of −4. By these runs that charge is never stable, and in a larger cell the defect may not keep it.", "No formation energy is given at a charge of +4, where the spin that lay lowest in PBEsol had some of its charge in a band, so that the one that was kept may be an excited state.", "At a charge of −2 and −3, where it isn't stable, the last carriers may be the band's own, which only so small a cell holds near the defect. The size correction reaches 1.9 eV in the first supercell, so the energy at a charge of +3 is less sure. The level (+3/+2) lies inside r²SCAN's own valence band, and would leave the gap if it moved with that edge to HSE06's. The level (0/−1) lies inside r²SCAN's own conduction band, and would leave the gap if it moved with that edge to HSE06's. The level (0/−1) lies so near the conduction-band bottom that the charge −1 may not be stable.", "The chemical potentials rest on energies at 0 K in r²SCAN+rVV10, by our DFT code, of the elements, the host and any competing phases, each relaxed within its symmetry and searched for lower magnetic states in small cells. Those phases were picked from lists of known and predicted crystals by earlier calculations and learned potentials' estimates, so one may have been missed. Unmeasured cells that seem to be only the host with a little of the guest weren't counted.", "At a charge of −1 it has in effect taken one Zn's site in the first supercell, so the atom without a site is the host's."], "on HSE06": ["Our DFT code then relaxed the perfect cell and 17 of the defect's structures in HSE06, on the same lattice but without dispersion forces. The perfect cell's atoms hardly moved. The valence-band top is the perfect cell's highest level, moved by HSE06's step from its k-point to the true top, and the gap of 2.3 eV is HSE06's by our DFT code.", "At each structure's end our DFT code searched for a lower electronic state, with the net spin free. The atoms were held in that search, so it can miss a state that is lower only once they have moved. For the states that count it found none more than 0.03 eV lower.", "At a charge of +2 the defect was also relaxed from the structure and spin that it has in DD-RSH-CAM, which gave no clearly lower state that it holds tightly. At a charge of +1 the defect was also relaxed from the structure and spin that it has in DD-RSH-CAM, which gave no clearly lower state that it holds tightly. Last, this hybrid relaxed the defect straight from each supplied structure. At −1 and −2 that gave the state that counts, whose gain on relaxing is from there.", "With r²SCAN+rVV10, VASP also relaxed the states that are stable or nearly so in a larger supercell, of 128 atoms whose images lie 17.2 Å apart, and corrected them likewise. That changed their energies by −0.07 eV at +3, −0.01 eV at +2, +0.02 eV at +1, 0.00 eV at 0, +0.02 eV at −1 and 0.00 eV at −2. HSE06 wasn't run in that cell, and its energies at those charges are given the same changes. Any other charge takes the change of the nearest one that was repeated.", "As the Fermi level rises through the gap, the defect's charge goes from +3 to +2, then +1, then 0. (+3/+2) lies 0.11 eV above the valence-band top and 2.22 eV below the conduction-band bottom. (+2/+1) lies 0.75 eV above the valence-band top and 1.58 eV below the conduction-band bottom. (+1/0) lies 1.39 eV above the valence-band top and 0.93 eV below the conduction-band bottom. No negative state was found to be stable in the gap (though the crossing (0/−1) lies only 0.05 eV inside the conduction band).", "Counting from the valence-band top, the study from r²SCAN+rVV10's energies, in the same gap, has (+3/+2) at 0.17 eV; (+2/+1) at 0.71 eV; (+1/0) at 1.31 eV; (0/−1) at 2.24 eV.", "At a charge of +3, with three unpaired electrons and 83% of the atoms' spin on one Mo, it has 4 Zn at 2.88 Å and 6 Te at 2.97 Å. At a charge of +2, with two unpaired electrons and 82% of the atoms' spin on one Mo, it has 4 Zn at 2.72 to 2.89 Å and 6 Te at 2.96 to 3.05 Å. At a charge of +1, with one unpaired electron and 82% of the atoms' spin on one Mo, it has 4 Zn at 2.68 to 2.87 Å and 6 Te at 2.94 to 3.03 Å. At a charge of 0, it has 4 Zn at 2.67 to 2.72 Å and 6 Te at 3.03 Å.", "The defect's own relaxation in HSE06 gained 0.03 eV at +4, 0.03 eV at +3, 0.03 eV at +2, 0.02 eV at +1, 0.01 eV at 0, 0.01 eV at −1, 0.01 eV at −2, 0.02 eV at −3 and 0.02 eV at −4.", "At a charge of 0 the defect can capture a hole from the valence-band top, which frees 1.39 eV. The atoms then move, by 3.1 amu^½ Å in mass-weighted distance, and give 0.22 eV to phonons, so the emission peaks at 1.17 eV. Of that relaxation, 0.07 eV is the correction for the cell's size, mostly for the ions' polarisation beyond it. The motion and its forces are only those within the cell. By the forces that set off that motion, the phonons' mean energy is 20 meV, and so the Huang–Rhys factor is 11. That makes the band 0.16 eV wide at half its height in the cold, and 0.26 eV at 300 K. The two states' parabolas cross 1.6 eV up, which is the classical barrier to capture without light. Any error in HSE06's gap passes into these energies. Stiff modes rule the phonons' mean energy, so the Huang–Rhys factor is a lower bound. This isn't the light of a transition within Mo's own d or f shells, which wasn't calculated. This hybrid's light, as it's calculated here, wasn't checked against measurement.", "At a charge of −4 at least one starting structure didn't settle, or moved atoms too far out for this cell, and is left out. Where Mo has a partly filled d or f shell, its levels are less sure, since its starting structures and spins come mostly from semilocal functionals, and a hybrid too can misplace such a shell. That near the valence-band top, and at so high a charge, (+3/+2) may not lie in the gap at all, given the error of the correction for the cell's size."], "on DD-RSH-CAM": ["Our DFT code then relaxed the perfect cell and 15 of the defect's structures in DD-RSH-CAM, on the same lattice but without dispersion forces. The perfect cell's atoms hardly moved. The valence-band top is the perfect cell's highest level, moved by DD-RSH-CAM's step from its k-point to the true top, and the gap of 2.8 eV is DD-RSH-CAM's by our DFT code. DD-RSH-CAM's share of exact exchange falls from 100% at short range to 13% at long range, which is the inverse of the crystal's electronic permittivity, and is half way between at 0.4 Å.", "At each structure's end our DFT code searched for a lower electronic state, with the net spin free. The atoms were held in that search, so it can miss a state that is lower only once they have moved. At a charge of +1 the state that counts is that search's, with five unpaired electrons, and lies 0.25 eV below the state with three unpaired electrons from which the search began, which is part of its gain on relaxing.", "Last, this hybrid relaxed the defect straight from each supplied structure. At −1 that gave the state that counts, whose gain on relaxing is from there. At −2 that gave no clearly lower state that is counted.", "With r²SCAN+rVV10, VASP also relaxed the states that are stable or nearly so in a larger supercell, of 128 atoms whose images lie 17.2 Å apart, and corrected them likewise. That changed their energies by −0.07 eV at +3, −0.01 eV at +2, +0.02 eV at +1, 0.00 eV at 0, +0.02 eV at −1 and 0.00 eV at −2. DD-RSH-CAM wasn't run in that cell, and its energies at those charges are given the same changes. Any other charge takes the change of the nearest one that was repeated.", "As the Fermi level rises through the gap, the defect's charge goes from +3 to +2, then +1, then 0, then −1. (+3/+2) lies 0.21 eV above the valence-band top and 2.59 eV below the conduction-band bottom. (+2/+1) lies 1.04 eV above the valence-band top and 1.77 eV below the conduction-band bottom. (+1/0) lies 1.71 eV above the valence-band top and 1.10 eV below the conduction-band bottom. (0/−1) lies 2.55 eV above the valence-band top and 0.26 eV below the conduction-band bottom.", "Counting from the valence-band top, the study from r²SCAN+rVV10's energies, in HSE06's gap of 2.3 eV, has (+3/+2) at 0.17 eV; (+2/+1) at 0.71 eV; (+1/0) at 1.31 eV; (0/−1) at 2.24 eV. That puts (+3/+2) 2.15 eV, (+2/+1) 1.61 eV, (+1/0) 1.02 eV and (0/−1) 0.09 eV below HSE06's conduction-band bottom.", "At a charge of +3, with three unpaired electrons and 86% of the atoms' spin on one Mo, it has 4 Zn at 2.90 Å and 6 Te at 2.95 Å. At a charge of +2, with four unpaired electrons and 80% of the atoms' spin on one Mo, it has 4 Zn at 2.86 Å and 6 Te at 2.92 to 3.26 Å. At a charge of +1, with five unpaired electrons and 75% of the atoms' spin on one Mo, it has 4 Zn at 2.81 Å and 6 Te at 3.04 to 3.10 Å. At a charge of 0, it has 4 Zn at 2.68 to 2.73 Å and 6 Te at 3.03 Å. At a charge of −1, with three unpaired electrons and 82% of the atoms' spin on one Mo, it has 2 Zn at 2.56 to 2.60 Å and 4 Te at 2.74 to 2.83 Å, and one Zn atom has moved 2.7 Å away from it.", "The defect's own relaxation in DD-RSH-CAM gained 0.04 eV at +4, 0.07 eV at +3, 0.05 eV at +2, 0.30 eV at +1, 0.03 eV at 0, 0.04 eV at −1, 0.10 eV at −2, 0.06 eV at −3 and 0.07 eV at −4.", "At a charge of +2 the defect can capture an electron from the conduction-band bottom, which frees 1.77 eV. The atoms then move, by 6.7 amu^½ Å in mass-weighted distance, and give 0.30 eV to phonons, so the emission peaks at 1.47 eV. Of that relaxation, 0.05 eV is the correction for the cell's size, mostly for the ions' polarisation beyond it. The motion and its forces are only those within the cell. By the forces that set off that motion, the phonons' mean energy is 16 meV, and so the Huang–Rhys factor is 19. That makes the band 0.17 eV wide at half its height in the cold, and 0.30 eV at 300 K. The two states' parabolas cross 1.8 eV up, which is the classical barrier to capture without light. Any error in DD-RSH-CAM's gap passes into these energies. Stiff modes rule the phonons' mean energy, so the Huang–Rhys factor is a lower bound. This isn't the light of a transition within Mo's own d or f shells, which wasn't calculated. This hybrid's light, as it's calculated here, wasn't checked against measurement.", "At a charge of −4 at least one starting structure didn't settle, or moved atoms too far out for this cell, and is left out. Where Mo has a partly filled d or f shell, its levels are less sure, since its starting structures and spins come mostly from semilocal functionals, and a hybrid too can misplace such a shell. That near the valence-band top, and at so high a charge, (+3/+2) may not lie in the gap at all, given the error of the correction for the cell's size.", "At a charge of −1 it has in effect taken one Zn's site in the first supercell, so the atom without a site is the host's."]}, "run_times": ["HSE06 single point, with a search for lower states, in our DFT code, 2 runs (54 to 55 atoms): 269 to 1,248 s each on 8 vCPUs (AMD EPYC).", "HSE06 relaxation, with a search for lower states, in our DFT code, 16 runs (54 to 55 atoms): 138 to 3,923 s each on 8 vCPUs (AMD EPYC, Intel Xeon).", "HSE06 band edges of the host in our DFT code (2 atoms): 6 s on 16 vCPUs (AMD EPYC).", "DD-RSH-CAM single point, with a search for lower states, in our DFT code, 2 runs (54 to 55 atoms): 371 to 1,002 s each on 8 vCPUs (AMD EPYC, Intel Xeon).", "DD-RSH-CAM relaxation, with a search for lower states, in our DFT code, 14 runs (54 to 55 atoms): 108 to 2,583 s each on 8 vCPUs (AMD EPYC, Intel Xeon).", "DD-RSH-CAM band edges of the host in our DFT code (2 atoms): 7 s on 16 vCPUs (AMD EPYC).", "HSE06 relaxation, with a search for lower states, in our DFT code, 2 runs (55 atoms): 20 to 22 s each on one H100.", "DD-RSH-CAM relaxation, with a search for lower states, in our DFT code, 2 runs (55 atoms): 30 to 34 s each on one H100.", "HSE06 single point of a reference in our DFT code (1 atoms): 11 s on 8 vCPUs (AMD EPYC).", "r²SCAN+rVV10 single point, with a search for lower states, in our DFT code, 6 runs (54 to 55 atoms): 107 to 462 s each on 8 vCPUs (AMD EPYC, AMD EPYC 9755, Intel Xeon).", "r²SCAN+rVV10 single point of a reference in our DFT code (1 atoms): 4 s on 8 vCPUs (AMD EPYC).", "G₀W₀ of the host in our DFT code (2 atoms): 16 s on 16 vCPUs (Intel Xeon).", "G₀W₀ of a doped supercell in our DFT code (55 atoms): 92 s on 16 vCPUs (Intel Xeon)."]}